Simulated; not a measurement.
{"formula": "C10H18FNO3", "space_group": "P2_1", "property": "relaxed structure and formation energy", "method": {"name": "r²SCAN+rVV10", "program": "dft", "known_error": "On molecular and organic crystals with hydrogen in our tests, none with a Hubbard U, it put 14 formation energies 0.1 eV per atom below their measured enthalpies, and made volumes 5% too small, on average. Its competing phases and elements may have used any of our builds. Put on one zero, their energies agreed within 0.13 meV per atom in nine of ten, but about one magnetic run in fifty ended in another state."}, "notes": ["The hull is built from a list of measured and predicted phases of these elements, in the same method. Most of those were relaxed by a learned potential and then loosely by DFT, which in a few left the potential's cell as it was.", "The formation energy leaves out zero-point energy, which matters with so much hydrogen.", "The cohesive energy is relative to free atoms, and not to free molecules.", "An organic compound can lie far above the hull and still keep, since its bonds change only over high barriers.", "The groups are judged by their atoms' distances, and leave out bonds to metals.", "A label such as C1 counts that element's sites, in the structure's order.", "The formation energy is relative to graphite, H₂ molecules, O₂ molecules, N₂ molecules and F₂ molecules.", "Our list of phases has no other structure of this formula, so none was compared.", "In a crystal of molecules, the gap in r²SCAN+rVV10 was typically 35 to 45% narrower than by G₀W₀ in our tests."], "values": {"formation_energy_eV_per_atom": -0.39, "energy_above_hull_meV_per_atom": 154, "cohesive_energy_eV_per_atom": 4.43, "band_gap_eV": 5.45, "gap_is_direct": false, "least_direct_gap_eV": 5.55, "density_g_per_cm3": 1.35, "volume_Å3_per_atom": 8.19, "magnetic_order": "none", "covalent_groups_of_non_metals_per_formula_unit": {"C10H18FNO3": 1}, "dimensions_of_bonding": 0, "is_polar": true, "nearest_neighbours_Å": {"H–O": 0.98, "C–H": 1.09, "C–O": 1.23, "C–N": 1.35, "C–F": 1.41}, "neighbours": {"C1": "2 O at 1.23 and 1.34 Å and 1 N at 1.35 Å", "C2 and C6": "2 H at 1.09 to 1.10 Å (109° apart), 1 N at 1.46 Å and 1 C at 1.52 Å (N–C–C 110°)", "C3, C7 and C9": "3 H at 1.09 Å and 1 C at 1.52 Å", "C4": "2 H at 1.09 Å (108° apart) and 2 C at 1.52 Å (C–C–C 111°)", "C5": "1 O at 1.47 Å and 3 C at 1.52 Å", "C8": "1 H at 1.09 Å, 1 F at 1.41 Å and 2 C at 1.52 Å", "C10": "1 H at 1.10 Å, 1 O at 1.42 Å and 2 C at 1.52 Å", "H1, H2, H3, H4, H5, H6, H7, H8, H9, H10, H11, H12, H13, H15, H16, H17 and H18": "1 C at 1.09 to 1.10 Å", "H14": "1 O at 0.98 Å, facing 1 O at 1.84 Å (O–H···O 170°)", "O1": "2 C at 1.34 and 1.47 Å (121° apart)", "O2": "1 C at 1.23 Å", "O3": "1 H at 0.98 Å and 1 C at 1.42 Å", "N": "3 C (1 at 1.35 and 2 at 1.46 Å)", "F": "1 C at 1.41 Å"}, "lowest_mixture_of_other_formulas": [{"formula": "CH4", "space_group": "I-43m", "share_of_atoms": 0.303, "formation_energy_eV_per_atom": -0.258, "structure_is_from": "the Materials Project"}, {"formula": "H2O", "space_group": "R-3", "share_of_atoms": 0.273, "formation_energy_eV_per_atom": -1.067, "structure_is_from": "the Materials Project"}, {"formula": "C", "share_of_atoms": 0.242}, {"formula": "NH4F", "space_group": "P-43m", "share_of_atoms": 0.182, "formation_energy_eV_per_atom": -0.962, "structure_is_from": "our own calculations"}], "energy_above_that_mixture_meV_per_atom": 154}, "structure": {"cell": {"a": 7.69, "b": 8.58, "c": 8.249, "beta": 96.82}, "sites": [["C", "2a", 0.0668, 0, 0.2338], ["C", "2a", 0.1188, 0.4335, 0.0171], ["C", "2a", 0.1421, 0.1169, 0.6583], ["C", "2a", 0.2012, 0.5698, 0.1169], ["C", "2a", 0.2123, 0.0965, 0.4953], ["C", "2a", 0.2571, 0.5145, 0.7784], ["C", "2a", 0.2543, 0.2534, 0.4248], ["C", "2a", 0.3487, 0.6481, 0.8739], ["C", "2a", 0.3677, 0.9861, 0.5119], ["C", "2a", 0.3726, 0.6197, 0.0572], ["H", "2a", -0.008, 0.4025, 0.0534], ["H", "2a", 0.0304, 0.1962, 0.6453], ["H", "2a", 0.1019, 0.0047, 0.7033], ["H", "2a", 0.11, 0.6682, 0.1057], ["H", "2a", 0.1386, 0.3282, 0.4146], ["H", "2a", 0.2044, 0.3307, 0.0318], ["H", "2a", 0.2253, 0.5391, 0.2461], ["H", "2a", 0.2443, 0.1648, 0.7475], ["H", "2a", 0.2283, 0.5464, 0.6506], ["H", "2a", 0.2995, 0.2407, 0.3052], ["H", "2a", 0.329, 0.8717, 0.5532], ["H", "2a", 0.3445, 0.4135, 0.7887], ["H", "2a", 0.3575, 0.3087, 0.507], ["H", "2a", 0.3526, 0.8318, 0.1398], ["H", "2a", 0.422, 0.9731, 0.3968], ["H", "2a", 0.468, 0.0334, 0.6037], ["H", "2a", 0.47, 0.5261, 0.0796], ["H", "2a", 0.475, 0.6727, 0.8308], ["O", "2a", 0.0614, 0.0276, 0.3932], ["O", "2a", 0.2015, 0.993, 0.1669], ["O", "2a", 0.4442, 0.7525, 0.1425], ["N", "2a", 0.0956, 0.4747, 0.8447], ["F", "2a", 0.2451, 0.7832, 0.8436]], "relaxed_in": "r²SCAN+rVV10", "before_relaxation": {"source": "a measured one from the Crystallography Open Database", "space_group": "P2_1", "cell": {"a": 7.767, "b": 8.733, "c": 8.487, "beta": 97.96}, "sites": [["C", "2a", 0.065, 0, 0.2334], ["C", "2a", 0.1174, 0.4357, 0.0153], ["C", "2a", 0.137, 0.1142, 0.6479], ["C", "2a", 0.1993, 0.5702, 0.1133], ["C", "2a", 0.2092, 0.0909, 0.4923], ["C", "2a", 0.2567, 0.5138, 0.7855], ["C", "2a", 0.2616, 0.2432, 0.4268], ["C", "2a", 0.3448, 0.6475, 0.879], ["C", "2a", 0.3554, 0.9753, 0.5124], ["C", "2a", 0.3686, 0.6199, 0.0574], ["H", "2a", 0.0029, 0.4113, 0.0477], ["H", "2a", 0.0391, 0.1858, 0.6314], ["H", "2a", 0.0972, 0.0157, 0.685], ["H", "2a", 0.117, 0.6573, 0.1038], ["H", "2a", 0.1599, 0.3106, 0.4084], ["H", "2a", 0.1926, 0.3442, 0.0351], ["H", "2a", 0.2222, 0.5402, 0.2267], ["H", "2a", 0.2281, 0.1558, 0.7278], ["H", "2a", 0.231, 0.5416, 0.6716], ["H", "2a", 0.3072, 0.2262, 0.3262], ["H", "2a", 0.31, 0.8752, 0.5386], ["H", "2a", 0.3357, 0.4242, 0.7949], ["H", "2a", 0.3514, 0.2912, 0.5035], ["H", "2a", 0.3632, 0.8183, 0.142], ["H", "2a", 0.4059, 0.9676, 0.4131], ["H", "2a", 0.4451, 0.0083, 0.5984], ["H", "2a", 0.4536, 0.5341, 0.0806], ["H", "2a", 0.4608, 0.6664, 0.8442], ["O", "2a", 0.057, 0.0314, 0.3872], ["O", "2a", 0.1993, 0.9916, 0.173], ["O", "2a", 0.4404, 0.751, 0.1419], ["N", "2a", 0.0956, 0.4739, 0.846], ["F", "2a", 0.2398, 0.7773, 0.8462]]}}, "measured": ["Measured at 100 K: a = 7.767 Å, b = 8.733 Å, c = 8.487 Å and β = 97.96° (Journal of Organic Chemistry, 2013; COD 4028549). The relaxed volume is 5.2% smaller. In the measured cell, the relaxed fractional coordinates put every atom but H within 0.13 Å of its measured place, and every H within 0.27 Å. A measured place of H is often rough, above all where it was found with X-rays, which hardly see H and put it too near the atom that it is bonded to."], "notes_on_the_results": {"notes": ["DFT reaches this structure both by itself and after a learned potential has taken the relaxation's first steps. No distortion of lower symmetry was looked for, except any that an order of spins or orbitals brings, so the crystal may be unstable against one.", "Its volume ends 5% smaller than in the measured structure from which it began. The calculation leaves out thermal and zero-point expansion.", "The strongest bonds, judged by their lengths, form separate C₁₀H₁₈O₃NF groups, and the shortest contact between those is H–O at 1.84 Å. Between atoms other than H it is O–O at 2.81 Å.", "The NH₄F in the mixture lies 11 meV per atom below a measured form, which is in space group P6_3mc (COD 2107259).", "No moments survive from a start with parallel spins.", "The band gap is indirect, from the zone-boundary point k = (0.5, 0, 0) to Γ. The least direct gap lies at a point near k = (0.09, 0, 0.05). Here k is in the reciprocal axes of the conventional cell."]}, "run_times": {"relaxation_and_ground_state": ["The learned potential PET-MAD, first guess at the structure, which DFT may not use (66 atoms): 42 s on 4 vCPUs (AMD EPYC).", "r²SCAN+rVV10 single point, 2 runs (66 atoms, 3×3×3 k-mesh, spin-polarised): 22 to 23 s each on 16 vCPUs (AMD EPYC).", "r²SCAN+rVV10 relaxation, 3 runs (66 atoms): from 26 s (12 k-points, 11 steps) to 56 s (3×3×3 k-mesh, 15 steps) on 16 vCPUs (AMD EPYC), summing to 1.9 min.", "r²SCAN+rVV10 single point with band energies, 3 runs (66 atoms, 3×3×3 k-mesh): from 16 s (bands at 10 k-points) to 36 s (bands at 54 k-points) on 16 vCPUs (AMD EPYC), summing to 70 s.", "Together these used 64 vCPU-minutes."]}}